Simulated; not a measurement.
{"formula": "LiEuB3S6", "space_group": "Cc", "property": "electric field gradients and quadrupole couplings", "method": {"name": "r²SCAN", "program": "dft", "known_error": "In our tests on 74 crystals, none a known magnet or with a U, 83 quadrupole couplings lay typically 10% from the measured ones, but small ones can be far off, and in four salts with nearly degenerate d orbitals Fe's Mössbauer splittings were mostly 1.6 to 3 times too large."}, "notes": ["The gradients are for atoms at rest. Vzz is the tensor's principal value of largest size. A coupling is the size of eQVzz/h, for the isotope's tabulated quadrupole moment Q (Stone, IAEA, INDC(NDS)-0833, 2021). A site's number counts its element's sites in the structure's order.", "Spin–orbit coupling is left out, which can move the gradients at and beside Eu. In our tests it moved some heavy elements' by next to nothing, and Bi's in Bi₂Se₃ by over half.", "We haven't compared a gradient at Eu with measurement, so the known error doesn't cover it.", "The gradients are those of the magnetic state, whose order, uneven filling of the orbitals or slight distortion can give a site a gradient or an asymmetry that the structure's symmetry forbids. Where it makes a site's atoms differ, the largest is given. An NQR line leaves out the hyperfine field of that order, which would split it.", "The remaining notes are on the crystal's structure and ground state.", "r²SCAN can make the volume of a compound of divalent Eu 5% too small.", "r²SCAN puts europium's filled 4f states too high, so the real gap may be much wider than r²SCAN's.", "r²SCAN can choose the wrong magnetic order, or give one to a crystal that really has none."], "caution": "Some of these results are doubtful; see the notes after them.", "structure": {"cell": {"a": 14.939, "b": 8.684, "c": 7.826, "beta": 116.69}, "sites": [["Li", "4a", 0, 0.1089, 0], ["Eu", "4a", 0.1634, 0.3812, 0.4642], ["B", "4a", 0.2013, 0.0385, 0.8931], ["B", "4a", 0.3257, 0.3228, 0.906], ["B", "4a", 0.4241, 0.0099, 0.0001], ["S", "4a", 0.0322, 0.3958, 0.0433], ["S", "4a", 0.0883, 0.0524, 0.3598], ["S", "4a", 0.203, 0.247, 0.8601], ["S", "4a", 0.3079, 0.0886, 0.4542], ["S", "4a", 0.3216, 0.4794, 0.3413], ["S", "4a", 0.4425, 0.2165, 1.001]], "relaxed_in": "r²SCAN", "starting_structure": "a guess, made by putting other elements into another crystal's structure, and relaxing or resizing it with learned potentials"}, "values": {"sites": {"Li": {"Vzz_1e21_V_per_m2": 0.054, "asymmetry": 0.75, "isotope": "7Li", "quadrupole_coupling_size_MHz": 0.052, "highest_NQR_line_MHz": 0.028}, "Eu": {"Vzz_1e21_V_per_m2": -5.64, "asymmetry": 0.87, "isotope": "151Eu", "quadrupole_coupling_size_MHz": 123, "highest_NQR_line_MHz": 33.3}, "B1": {"Vzz_1e21_V_per_m2": 2.49, "asymmetry": 0.38, "Vzz_axis": "at 90° to its shortest bond (to S)", "isotope": "11B", "quadrupole_coupling_size_MHz": 2.44, "highest_NQR_line_MHz": 1.25}, "B2": {"Vzz_1e21_V_per_m2": 2.33, "asymmetry": 0.33, "Vzz_axis": "at 89° to its shortest bond (to S)", "isotope": "11B", "quadrupole_coupling_size_MHz": 2.28, "highest_NQR_line_MHz": 1.16}, "B3": {"Vzz_1e21_V_per_m2": 2.42, "asymmetry": 0.23, "Vzz_axis": "at 89° to its shortest bond (to S)", "isotope": "11B", "quadrupole_coupling_size_MHz": 2.38, "highest_NQR_line_MHz": 1.2}, "S1": {"Vzz_1e21_V_per_m2": 8.93, "asymmetry": 0.77, "isotope": "33S", "quadrupole_coupling_size_MHz": 15.0, "highest_NQR_line_MHz": 8.2}, "S2": {"Vzz_1e21_V_per_m2": 8.52, "asymmetry": 0.93, "isotope": "33S", "quadrupole_coupling_size_MHz": 14.3, "highest_NQR_line_MHz": 8.12}, "S3": {"Vzz_1e21_V_per_m2": 9.04, "asymmetry": 0.28, "isotope": "33S", "quadrupole_coupling_size_MHz": 15.2, "highest_NQR_line_MHz": 7.69}, "S4": {"Vzz_1e21_V_per_m2": 9.55, "asymmetry": 0.34, "isotope": "33S", "quadrupole_coupling_size_MHz": 16.0, "highest_NQR_line_MHz": 8.17}, "S5": {"Vzz_1e21_V_per_m2": -8.07, "asymmetry": 0.99, "isotope": "33S", "quadrupole_coupling_size_MHz": 13.5, "highest_NQR_line_MHz": 7.8}, "S6": {"Vzz_1e21_V_per_m2": 9.84, "asymmetry": 0.33, "isotope": "33S", "quadrupole_coupling_size_MHz": 16.5, "highest_NQR_line_MHz": 8.41}}}, "ground_state": {"method": "r²SCAN", "program": "dft", "energy_above_hull_meV_per_atom": 0, "magnetic_order": "ferromagnetic", "kind_of_order_is_decided_in_this_method": false}, "notes_on_the_results": {"notes": ["By Löwdin's projections, B1's p orbital along the axis of Vzz holds 0.61 electrons, and the two across it 0.84 each on average; B2's p orbital along the axis of Vzz holds 0.64 electrons, and the two across it 0.84 each on average; B3's p orbital along the axis of Vzz holds 0.61 electrons, and the two across it 0.83 each on average. These counts move charge from anions to cations, so they compare only between sites with like neighbours, and to about 0.03 electron. In our tests such counts followed large changes of a gradient, but not always those of about 10%.", "Where the asymmetry is near 1, Vzz's sign and axis say little.", "The remaining notes are on the crystal's structure and ground state.", "The magnetic order is undecided, since the lowest states are too close to rank with confidence."]}, "run_times": {"this_property": ["r²SCAN single point with electric field gradients (22 atoms, 120 k-points, spin-polarised): 1.9 min on 16 vCPUs (Intel Xeon).", "r²SCAN single point (22 atoms, 120 k-points, spin-polarised): 2.3 min on 16 vCPUs (Intel Xeon).", "Together these used 67 vCPU-minutes."]}}